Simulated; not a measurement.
{"formula": "Hf2TiNi4Sb4", "space_group": "I-42m", "property": "effective masses", "method": {"name": "r²SCAN without spin–orbit coupling or phonons, as the bare bands' conductivity masses, averaged over each edge's carriers at 300 K", "program": "The DFT code and BoltzTraP2 26.3.1", "known_error": "We have no test on the edges of a gap that may lie between d levels, whose masses depend strongly on the functional."}, "notes": ["A carrier's mass is the harmonic mean over directions.", "The distance to the next band is the least at one k-point, among the states within 0.1 eV of the edge.", "Values are capped at 50 mₑ. A heavier mass is only rough, and the interpolation's noise can make it far too light.", "Coordinates of k are in the reciprocal axes of the conventional cell."], "caution": "The crystal's structure or ground state is in some doubt; see the notes after the results.", "values": {"electron_mass_mₑ": 0.94, "electron_masses_by_direction_mₑ": {"in the ab plane": 1.4, "along c": 0.56}, "electron_density_of_states_mass_mₑ": 2.1, "effective_density_of_conduction_states_at_300_K_per_cm3": 7.9e+19, "conduction_bottom_at": "near k = (0.03, 0.03, 1)", "distance_to_the_next_conduction_band_eV": 0.0, "hole_mass_mₑ": 0.65, "hole_masses_by_direction_mₑ": {"in the ab plane": 0.43, "along c": "over 50"}, "hole_density_of_states_mass_mₑ": 1.9, "effective_density_of_valence_states_at_300_K_per_cm3": 6.8e+19, "valence_top_at": "zone-boundary point k = (0.5, 0.5, 0)", "distance_to_the_next_valence_band_eV": 0.23}, "structure": {"cell": {"a": 5.988, "c": 11.842}, "sites": [["Hf", "4d", 0, 0.5, 0.25], ["Ti", "2a", 0, 0, 0], ["Ni", "8i", 0.2344, 0.2344, 0.1264], ["Sb", "4c", 0, 0.5, 0], ["Sb", "4e", 0, 0, 0.2637]], "relaxed_in": "r²SCAN", "starting_structure": "a calculated one from the Open Quantum Materials Database"}, "ground_state": {"method": "r²SCAN", "program": "dft", "energy_above_hull_meV_per_atom": 9, "magnetic_order": "none"}, "notes_on_the_results": {"notes": ["Holes, whose edge lies at the zone-boundary point k = (0.5, 0.5, 0): 0.43 mₑ in the ab plane and 77 along c, with a harmonic mean of 0.65. Their density-of-states mass, with all bands and valleys, is 1.94 mₑ. At the edge's own wavevector, the next band lies 0.32 eV lower. Among the states within 0.1 eV of the edge, that vertical distance falls to about 0.23 eV.", "The remaining notes are on the crystal's structure and ground state.", "Without spin–orbit coupling, a narrow gap in r²SCAN of a compound of Sb, Te, Hg or Tl can be too wide as well as too narrow."]}, "run_times": {"this_property": ["r²SCAN single point with band energies, 2 runs (11 atoms, 147 k-points): 23 s (bands at 1 k-point) and 25 s (bands at 30 k-points) on 4 vCPUs (AMD EPYC).", "r²SCAN single point with band energies, 5 runs (11 atoms, 147 k-points): from 29 s (bands at 186 k-points) to 41 s (bands at 320 k-points) on 16 vCPUs (AMD EPYC), summing to 3.0 min.", "BoltzTraP2, band interpolation and Boltzmann transport (11 atoms, 7 bands, 673 irreducible k-points): 24 s on 4 vCPUs (AMD EPYC).", "Together these used 52 vCPU-minutes."]}}